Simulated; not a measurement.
{"formula": "CoGaCrO4", "space_group": "P4_122", "property": "effective masses", "method": {"name": "r²SCAN+U without spin–orbit coupling or phonons, as the bare bands' conductivity masses, averaged over each edge's carriers at 300 K", "program": "The DFT code and BoltzTraP2 26.3.1"}, "notes": ["A carrier's mass is the harmonic mean over directions.", "The distance to the next band is the least at one k-point, among the states within 0.1 eV of the edge.", "A density-of-states mass is that of one band with both spins which would hold as many carriers.", "The moments are held in their order, which a real crystal may have lost at 300 K. Another order, even of nearly the same energy, can halve or double a heavy mass.", "These masses can depend strongly on the U, and with the same U two codes differed by a quarter in one of our tests. Real carriers in such a crystal may hop as small polarons, which are left out.", "Coordinates of k are in the reciprocal axes of the conventional cell.", "The remaining notes are on the crystal's structure and ground state.", "In our tests on oxides, the gap in r²SCAN with a U missed measured ones by 0.5 eV on average, and was about as often too wide as too narrow.", "r²SCAN+U can choose the wrong magnetic order, or give one to a crystal that really has none."], "caution": "Some of these results are doubtful; see the notes after them.", "structure": {"cell": {"a": 5.915, "c": 8.361}, "sites": [["Co", "4c", 0.2515, 0.2515, 0.375], ["Ga", "4a", 0, 0.2482, 0], ["Cr", "4b", 0.5, 0.2484, 0], ["O", "8d", 0.0223, 0.2488, 0.7625], ["O", "8d", 0.249, 0.4741, 0.9883]], "relaxed_in": "r²SCAN+U (U = 2.3 eV on Co and 1 eV on Cr)", "starting_structure": "a calculated one from the Open Quantum Materials Database"}, "values": {"electron_mass_mₑ": 1.7, "electron_masses_by_direction_mₑ": {"in the ab plane": 1.3, "along c": 5.9}, "electron_density_of_states_mass_mₑ": 1.8, "effective_density_of_conduction_states_at_300_K_per_cm3": 6.3e+19, "conduction_bottom_at": "near k = (0.5, 0.5, 0.43)", "distance_to_the_next_conduction_band_of_its_spin_eV": 0.0, "distance_to_the_conduction_bottom_of_the_other_spin_eV": 0.24, "hole_mass_mₑ": 6.7, "hole_masses_by_direction_mₑ": {"in the ab plane": 7.2, "along c": 6.0}, "hole_density_of_states_mass_mₑ": 7.4, "effective_density_of_valence_states_at_300_K_per_cm3": 5.1e+20, "valence_top_at": "near k = (0.22, 0.2, 0)", "distance_to_the_next_valence_band_of_its_spin_eV": 0.0, "distance_to_the_valence_top_of_the_other_spin_eV": 0.77}, "ground_state": {"method": "r²SCAN+U", "program": "dft", "energy_above_hull_meV_per_atom": 2, "magnetic_order": "ferrimagnetic"}, "notes_on_the_results": {"on_the_method": {"known_error": "We have no test on magnets or on bands as narrow as its holes', whose masses depend strongly on the functional and the U, and whose real carriers often hop as small polarons."}}, "run_times": {"this_property": ["r²SCAN+U single point with band energies, 6 runs (28 atoms, 192 k-points, spin-polarised): from 30 s (bands at 2 k-points) to 3.8 min (bands at 320 k-points) on 16 vCPUs (AMD EPYC), summing to 12 min.", "BoltzTraP2, band interpolation and Boltzmann transport (28 atoms, 14 bands, 411 irreducible k-points): 8 s on 4 vCPUs (AMD EPYC).", "Together these used 3.3 vCPU-hours."]}}